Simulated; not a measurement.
{"material": "amorphous SiO₂/largely crystalline HfO₂ with an oxide layer of 50% Lu and 50% Nd", "family": "dipole layers between amorphous silica and largely crystalline hafnia", "design": {"dopant": "Lu", "codopant": "Nd", "share": 50}, "added_cations_1e14_per_cm2": {"Lu": 3.63, "Nd": 3.63}, "method": "Learned potentials made this structure. NEP89 quenched the two films, and PET-MAD relaxed them, and then, with every mass set to 25 u, melted the middle of the stack at 5000 K, held it at 3200 K for 4.5 ps, cooled it to 1400 K in 9 ps and then to 100 K, and relaxed it. r²SCAN in our DFT code at 500 eV (PAW, Γ point, dipole correction) then relaxed it for up to 12 steps, towards 0.12 eV/Å. Atoms tagged 0 stayed where the potentials put them, and those tagged 2 moved as one body. The undoped stacks' and crystalline oxides' values were calculated beforehand in our DFT code, with the same PAW files. A threshold shift is the vacuum step of a blank, which is the same stack with a layer of HfO₂, less this stack's. The learned potential is poor for open 4f shells, so it melted La in place of Nd, and only the DFT relaxation tells the two apart. There Nd is trivalent, with its 4f electrons held in the core, so their levels are left out of the gap.", "check_against_measurements": "This method missed its check: for six elements, differences between mean shifts were 0.32 V off, where 0.25 was allowed and predicting no change gives 0.44. That supports a large change's direction, and not its size. The other quantities are unchecked. No measured shift was compared for Lu. No measured shift was compared for Nd.", "limits": "There is no silicon channel, gate metal or fixed charge, and the layer was put at the interface by hand. The potentials have no explicit long-range electrostatics. PET-MAD's energies favour large dipoles more than r²SCAN's do, so it probably exaggerates differences between layers. The slab's free faces can set its gap. The melt's height is fixed by an assumed volume for each oxide, which the added thickness mostly repeats.", "note": "This is one small glass. Its step scatters from glass to glass by 0.6 to 1.2 V, depending on the layer, so only the mean of many is a prediction. A state's shares are as our DFT code divides it among the atoms, and another division would give other shares.", "caution": "Some of these results are doubtful; see the notes after them.", "zero_of_the_shifts": "The blank only adds HfO₂ to HfO₂, which should shift nothing, yet its vacuum step lies 0.26 ± 0.05 V from that of the stack with no layer, for an unknown cause. So the zero of these shifts is unsure by about that much, and those from the blank were mostly more negative than the measured ones.", "threshold_shift_of_all_cells_V": {"mean": -0.295, "standard_error": 0.064, "cells": 128, "mean_from_the_stack_with_no_layer": -0.03}, "r2SCAN": {"vacuum_step_hafnia_less_silica_eV": -0.978, "slab_gap_eV": 4.179, "highest_filled_state_shares": {"O": 0.93, "Si": 0.0, "Hf": 0.05, "Lu": 0.02, "Nd": 0.0}, "lowest_empty_state_shares": {"O": 0.41, "Si": 0.0, "Hf": 0.58, "Lu": 0.0, "Nd": 0.01}, "threshold_shift_V": 0.028, "largest_force_left_eV_per_angstrom": 1.096, "dopants": {"Lu": {"effective_coordination_number": 5.25, "oxygen_bond_angstrom": 2.18, "share_of_its_oxygens_on_Si": 0.47, "share_of_its_oxygens_on_Hf": 0.53}, "Nd": {"effective_coordination_number": 5.61, "oxygen_bond_angstrom": 2.43, "share_of_its_oxygens_on_Si": 0.53, "share_of_its_oxygens_on_Hf": 0.42}}, "Si_O_Si_bridges": 42, "oxygens_on_one_Si": 12, "O_O_bonds": 0}, "structure_from_the_learned_potentials": {"cell_angstrom": [10.5, 10.5, 29.0], "elements": "O O O O Si O O Si O O O Si O O Si O O Si O O O O O O O O O O Si O Si O Si O O Si O Si O O O O Si O Si O O Si O O Si Si Si O O Si O O O O O Si Si O Si Si O Si Si Si O O O O O O O O O O Hf Hf Hf Hf Hf O Hf O O Hf Hf O O O O O O O O Hf O O O Hf Hf O Hf O O Hf Hf O Hf O O Hf O O O O O O Hf O O Hf Hf Hf O O Hf Hf Hf O Hf O O O O O O O O O O O Lu Nd Nd Lu O O O Nd O O O O O O Lu O Nd Lu", "tags": "01000010101100001000110010110110011101110110101010101000111111100011011021212121222121112212122222112212122111122221211112211211211122221111122111111111111111111111", "positions_angstrom": [[1.927, 1.31, 7.59], [6.217, 6.748, 12.098], [3.949, 4.829, 5.818], [0.362, 1.265, 5.469], [1.901, 1.433, 5.957], [4.692, 8.739, 5.334], [4.578, 1.719, 12.177], [2.369, 4.428, 5.948], [9.888, 0.33, 12.245], [0.579, 6.617, 7.392], [10.143, 5.361, 13.955], [0.49, 4.021, 13.477], [9.398, 4.539, 7.169], [5.057, 4.369, 8.019], [8.849, 8.543, 6.014], [2.846, 0.21, 5.442], [1.495, 9.241, 11.76], [0.757, 1.27, 8.706], [10.086, 7.746, 5.293], [2.122, 8.178, 5.813], [6.06, 9.537, 11.954], [4.361, 5.175, 13.101], [7.41, 8.107, 5.381], [7.438, 3.297, 8.395], [5.377, 2.968, 10.203], [5.612, 6.641, 6.628], [4.612, 7.808, 9.295], [1.972, 7.446, 9.884], [5.364, 5.053, 6.588], [8.588, 5.858, 11.87], [10.36, 3.717, 10.436], [6.166, 9.104, 7.452], [8.04, 3.655, 6.918], [9.039, 3.091, 10.979], [10.433, 5.057, 9.492], [8.657, 8.41, 9.203], [9.86, 1.13, 7.901], [0.845, 0.263, 11.574], [1.977, 1.204, 12.23], [0.82, 2.692, 9.575], [2.357, 2.89, 5.395], [7.894, 9.762, 9.71], [4.733, 6.718, 12.762], [6.804, 4.389, 6.107], [9.571, 6.55, 12.951], [1.598, 4.3, 7.404], [3.744, 7.484, 11.692], [5.981, 8.136, 6.145], [7.071, 1.228, 11.145], [1.528, 5.65, 5.194], [5.945, 2.32, 11.608], [9.491, 1.085, 6.314], [6.147, 3.945, 9.153], [8.904, 10.156, 5.862], [3.611, 9.394, 7.64], [0.962, 7.053, 5.875], [2.0, 3.808, 13.959], [10.078, 8.354, 9.96], [7.702, 7.282, 9.834], [0.884, 0.233, 9.91], [6.68, 5.073, 10.133], [6.639, 10.223, 10.637], [3.503, 6.952, 10.156], [8.875, 8.168, 7.588], [4.966, 9.235, 8.531], [0.256, 5.11, 7.907], [0.715, 4.136, 11.814], [7.282, 6.256, 11.002], [3.306, 9.262, 6.041], [0.842, 7.998, 10.887], [5.344, 10.372, 9.599], [8.444, 2.309, 6.094], [2.66, 6.5, 23.744], [2.732, 0.046, 20.085], [2.656, 1.25, 23.747], [4.296, 0.396, 18.08], [6.158, 8.94, 23.803], [9.678, 0.5, 19.873], [4.405, 1.29, 21.793], [3.178, 3.366, 16.478], [9.659, 5.128, 22.273], [4.409, 2.543, 23.377], [0.91, 7.792, 23.375], [8.137, 1.962, 16.368], [7.907, 7.793, 23.374], [1.028, 2.47, 17.919], [0.844, 6.534, 19.627], [7.64, 1.085, 14.579], [7.908, 1.292, 21.792], [0.909, 2.542, 23.375], [1.124, 1.233, 19.483], [2.659, 8.94, 23.806], [8.81, 8.246, 16.586], [0.91, 4.014, 21.987], [0.904, 1.291, 21.791], [2.659, 3.691, 23.804], [9.657, 6.497, 23.745], [7.906, 6.542, 21.79], [6.311, 5.238, 20.128], [2.982, 9.27, 18.23], [6.157, 6.499, 23.745], [9.659, 3.688, 23.798], [2.408, 7.86, 19.562], [2.661, 10.378, 22.278], [9.512, 9.615, 17.86], [6.158, 1.25, 23.747], [6.158, 5.129, 22.274], [4.575, 4.901, 18.236], [9.662, 7.968, 19.207], [7.966, 6.812, 19.696], [4.458, 1.415, 19.794], [7.908, 9.265, 21.987], [6.158, 10.379, 22.277], [9.659, 8.937, 23.798], [6.159, 3.69, 23.801], [7.707, 1.31, 19.641], [4.406, 6.54, 21.788], [1.148, 5.497, 17.974], [6.197, 7.695, 19.687], [6.016, 2.644, 19.656], [3.504, 9.435, 16.225], [4.408, 4.013, 21.987], [4.408, 7.791, 23.375], [6.24, 5.962, 15.532], [7.8, 0.221, 17.953], [7.909, 2.543, 23.375], [5.055, 0.417, 16.186], [6.512, 4.168, 18.419], [4.408, 9.263, 21.988], [2.65, 5.332, 20.11], [2.509, 4.059, 18.233], [4.488, 6.564, 19.581], [9.66, 10.378, 22.275], [0.912, 9.265, 21.988], [2.659, 5.128, 22.274], [7.908, 4.015, 21.986], [6.12, 0.165, 20.214], [6.069, 2.191, 16.654], [2.811, 2.598, 19.682], [8.164, 2.829, 18.345], [4.492, 7.776, 13.956], [9.659, 1.246, 23.747], [0.908, 6.539, 21.79], [7.756, 5.744, 17.978], [3.988, 1.175, 14.752], [6.263, 9.411, 15.64], [5.049, 7.704, 15.955], [1.772, 1.958, 15.506], [3.898, 10.018, 12.763], [8.62, 1.966, 12.75], [1.077, 10.123, 18.088], [3.558, 5.364, 10.192], [6.658, 3.212, 12.736], [3.11, 3.626, 11.642], [8.8, 7.524, 13.976], [10.169, 2.756, 14.038], [7.961, 3.851, 15.723], [9.616, 0.374, 16.159], [0.355, 7.054, 12.113], [9.626, 5.507, 20.212], [8.297, 9.496, 14.89], [4.22, 7.64, 17.901], [5.487, 3.827, 14.822], [8.306, 6.01, 15.892]]}, "structure_after_r2SCAN": {"cell_angstrom": [10.5, 10.5, 29.0], "elements": "O O O O Si O O Si O O O Si O O Si O O Si O O O O O O O O O O Si O Si O Si O O Si O Si O O O O Si O Si O O Si O O Si Si Si O O Si O O O O O Si Si O Si Si O Si Si Si O O O O O O O O O O Hf Hf Hf Hf Hf O Hf O O Hf Hf O O O O O O O O Hf O O O Hf Hf O Hf O O Hf Hf O Hf O O Hf O O O O O O Hf O O Hf Hf Hf O O Hf Hf Hf O Hf O O O O O O O O O O O Lu Nd Nd Lu O O O Nd O O O O O O Lu O Nd Lu", "tags": "01000010101100001000110010110110011101110110101010101000111111100011011021212121222121112212122222112212122111122221211112211211211122221111122111111111111111111111", "positions_angstrom": [[1.927, 1.31, 7.59], [6.376, 6.815, 11.995], [3.949, 4.829, 5.818], [0.362, 1.265, 5.469], [1.901, 1.433, 5.957], [4.692, 8.739, 5.334], [4.536, 1.675, 11.994], [2.369, 4.428, 5.948], [10.021, 0.222, 12.379], [0.579, 6.617, 7.392], [10.545, 5.47, 13.757], [0.666, 3.983, 13.378], [9.398, 4.539, 7.169], [5.057, 4.369, 8.019], [8.849, 8.543, 6.014], [2.846, 0.21, 5.442], [1.517, 9.078, 11.715], [0.757, 1.27, 8.706], [10.086, 7.746, 5.293], [2.122, 8.178, 5.813], [6.124, 9.573, 11.976], [4.6, 5.136, 12.957], [7.41, 8.107, 5.381], [7.438, 3.297, 8.395], [5.401, 3.026, 10.192], [5.612, 6.641, 6.628], [4.799, 7.77, 9.25], [2.218, 7.605, 9.587], [5.364, 5.053, 6.588], [8.691, 5.657, 11.909], [10.484, 3.713, 10.338], [6.166, 9.104, 7.452], [8.04, 3.655, 6.918], [9.145, 3.062, 10.798], [10.478, 5.1, 9.489], [8.77, 8.421, 9.187], [9.86, 1.13, 7.901], [1.017, 0.131, 11.71], [2.118, 0.88, 12.603], [0.881, 2.752, 9.407], [2.357, 2.89, 5.395], [7.904, 9.686, 9.722], [4.885, 6.704, 12.641], [6.804, 4.389, 6.107], [9.92, 6.498, 12.587], [1.598, 4.3, 7.404], [3.834, 7.433, 11.619], [5.981, 8.136, 6.145], [7.096, 1.212, 11.015], [1.528, 5.65, 5.194], [5.938, 2.253, 11.536], [9.491, 1.085, 6.314], [6.166, 3.979, 9.136], [8.904, 10.156, 5.862], [3.611, 9.394, 7.64], [0.962, 7.053, 5.875], [2.143, 3.676, 13.866], [10.272, 8.534, 9.751], [8.056, 7.189, 9.898], [0.97, 0.398, 10.057], [6.738, 5.12, 10.07], [6.636, 10.186, 10.605], [3.639, 6.952, 10.067], [8.875, 8.168, 7.588], [4.966, 9.235, 8.531], [0.256, 5.11, 7.907], [0.877, 3.972, 11.724], [7.452, 6.194, 10.992], [3.306, 9.262, 6.041], [1.028, 7.988, 10.59], [5.35, 10.368, 9.588], [8.444, 2.309, 6.094], [3.971, 6.712, 23.193], [4.015, 0.314, 19.535], [3.967, 1.463, 23.196], [5.642, 0.492, 17.573], [7.469, 9.152, 23.251], [10.972, 0.711, 19.34], [5.716, 1.503, 21.241], [4.192, 3.783, 15.908], [10.969, 5.341, 21.721], [5.719, 2.756, 22.826], [2.22, 8.005, 22.823], [9.224, 2.239, 15.877], [9.218, 8.005, 22.823], [2.229, 2.831, 17.534], [2.042, 6.809, 19.067], [8.141, 1.14, 14.481], [9.218, 1.505, 21.241], [2.219, 2.755, 22.824], [2.407, 1.516, 19.015], [3.97, 9.153, 23.255], [10.138, 8.547, 15.978], [2.22, 4.226, 21.435], [2.215, 1.504, 21.239], [3.969, 3.904, 23.253], [10.968, 6.709, 23.193], [9.216, 6.755, 21.238], [7.575, 5.464, 19.577], [4.151, 9.546, 17.711], [7.467, 6.712, 23.193], [10.969, 3.901, 23.246], [3.214, 8.347, 18.941], [3.971, 10.591, 21.726], [10.781, 9.901, 17.28], [7.469, 1.463, 23.196], [7.469, 5.342, 21.722], [5.873, 5.067, 17.621], [10.847, 8.252, 18.635], [9.232, 7.071, 19.191], [5.806, 1.646, 19.211], [9.218, 9.478, 21.435], [7.469, 10.592, 21.726], [10.97, 9.149, 23.247], [7.47, 3.903, 23.25], [9.002, 1.511, 19.121], [5.717, 6.753, 21.236], [2.415, 5.788, 17.436], [7.484, 7.969, 19.235], [7.375, 2.878, 19.18], [4.519, 9.667, 15.663], [5.719, 4.226, 21.436], [5.718, 8.004, 22.823], [7.083, 6.193, 15.012], [9.036, 0.433, 17.394], [9.219, 2.756, 22.824], [6.37, 0.623, 15.683], [7.821, 4.305, 17.766], [5.719, 9.476, 21.437], [3.983, 5.677, 19.544], [3.746, 4.376, 17.751], [5.943, 6.694, 19.081], [10.97, 10.591, 21.724], [2.223, 9.478, 21.437], [3.969, 5.341, 21.723], [9.218, 4.228, 21.434], [7.43, 0.382, 19.671], [7.091, 2.463, 16.431], [4.155, 2.842, 19.122], [9.496, 2.996, 17.79], [4.689, 7.698, 13.878], [10.969, 1.459, 23.196], [2.218, 6.752, 21.239], [8.901, 6.069, 17.478], [4.975, 1.411, 14.559], [7.315, 9.358, 15.223], [5.928, 7.85, 15.536], [2.784, 2.001, 15.385], [4.183, 10.027, 13.103], [8.681, 1.956, 12.467], [2.325, 10.609, 17.42], [3.595, 5.365, 10.103], [6.763, 3.093, 12.635], [3.307, 3.715, 11.616], [9.434, 7.755, 13.465], [10.069, 2.914, 13.876], [8.637, 4.204, 15.663], [10.796, 0.787, 15.598], [0.602, 6.705, 11.505], [10.866, 5.729, 19.664], [9.294, 9.696, 14.383], [5.367, 7.882, 17.562], [6.176, 4.089, 14.717], [9.128, 6.352, 15.408]]}, "notes_on_the_results": {"known_limit": "Where our DFT code holds a lanthanide's 4f shell in the core, it uses pslibrary's PAW files with an added f projector. That projector was set by agreement with VASP, so a repeat in VASP isn't wholly independent. "}, "run_times": ["melt and quench of 2 cells with the learned potential PET-MAD, 64 runs (164 atoms): 2,451 to 6,297 s each on 4 vCPUs (AMD EPYC, Intel Xeon).", "r²SCAN relaxation in our DFT code, 128 runs (164 atoms): 128 to 1,250 s each on 16 vCPUs (AMD EPYC, Intel Xeon).", "HSE06 single point in our DFT code, 4 runs (164 atoms): 422 to 1,020 s each on 16 vCPUs (AMD EPYC, Intel Xeon)."]}